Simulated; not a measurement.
{"title": "Diffusion of Ga through CsCl-type RuSi, by Ru vacancies", "series": ["Ga in silicides, on a metal's site", "Guests in CsCl-type RuSi, on the Ru site"], "method": "Plane-wave PAW DFT in our DFT code, in a neutral periodic cell of the ideal crystal, of fixed size, at 0 K, with no zero-point energy or spin–orbit coupling. The learned potentials PET-MAD-S 1.6 and PET-OMat-S 1.0 proposed starting structures, and give none of the values. r²SCAN relaxed them with quicker settings: a 2×2×2 k-mesh, a smearing of 0.2 eV, coarser grids, larger cores for a host's late metals, and plane waves that fade out around 390 eV. r²SCAN's energies are single points at those structures, on a 6×6×6 mesh (interpolated from a coarser one) with that cutoff at 450 eV and a search for lower electronic and magnetic states, and are extrapolated from a smearing of 0.1 eV to none. PBEsol, RPBE and optB86b-vdW gave single points on the coarse mesh, with spin only where r²SCAN has moments and with those structures stretched to each one's own lattice, and take r²SCAN's correction for the mesh.", "search": "As the barrier was high, each potential led a search of its own. In the one that is kept, the potential found 16 forms and tried 158 paths between them. Over both, r²SCAN made 34 relaxations, screened the saddles that could matter by single points, and made 37 climbing-image elastic bands, from bent starts. No saddle's vibrations were calculated. The search allows one vacancy, within 5.3 Å of the guest, and at most one host atom on a wrong site, so it leaves out clusters of vacancies. This is diffusion through the perfect lattice, while in a real film grain boundaries are often much faster.", "definitions": "The migration barrier is the highest saddle of the lowest path found on which the guest can travel without end, over the defect's lowest form. The pair has to travel as a whole, so the vacancy must also get round the guest, or leave it and come back. A binding energy is positive where the two attract. The activation energies are the highest saddle over the lone guest on its site, with and without the cost of making the vacancy, and hold at low temperature while few guests are paired. But where a vacancy costs less than the binding energy, most guests on these sites are paired in equilibrium, so the one with equilibrium vacancies counts from the pair, and equals the migration barrier. Clusters aren't allowed for. A guest that prefers another sort of site has to pay that difference too. A removed host atom goes to a reservoir at either of two limits. Each is where the host meets that pure element (hexagonal close-packed Ru; diamond-cubic Si) or, if that comes first, where the other element's vacancies cost nothing. Each method has its own limits, which are named as in r²SCAN. These are outer bounds, which ignore antisites, the host's other compounds and any that the guest would form. A relaxation volume is by how much the defect would swell a free crystal, and directions are on the conventional cell's three axes.", "known_errors": "Against measurements, the main method's activation energies with equilibrium vacancies, taken at a pure element's chemical potential or midway between the two and not at these records' narrower limits, were 51% off on average (2.25 eV, and at worst 101% too high, for Mo in MoSi₂) for 10 cases in TiC, ZrC, NbC, NiAl, MoSi₂, TiSi₂, CoSi₂ and TiN, and 9 were too high. That misses our mark for the values. The other functionals erred alike. The cell's size and the search's limits explain a part. The rest, which wasn't tested, is probably that real samples are off stoichiometry, and diffuse by clusters of defects or along boundaries. So diffusion in a real film may be many decades faster. The barrier wasn't checked apart from the other terms. In tests, a final mesh 1.6 times as dense moved 9 barriers by 0.01 eV on average (0.4% of their size, and 0.03 eV at most), and 21 vacancies' formation energies by 0.03 eV on average (1.4% of their size, and 0.13 eV at most). Cells of twice the size moved 14 barriers by 0.09 eV on average (3.0% of their size, and 0.39 eV at most), and 12 vacancies' formation energies by 0.07 eV on average (2.3% of their size, and 0.29 eV at most). VASP in our DFT code's place moved 7 barriers by 0.01 eV on average (0.3% of their size, and 0.02 eV at most), and 4 vacancies' formation energies by 0.01 eV on average (0.3% of their size, and 0.02 eV at most). The search can miss a lower path or form. Of 53 routes that a test searched again, twice as hard and with other potentials, 4 ended with a saddle or a resting form over 0.1 eV lower, and 2 with one that much higher, by up to 23% of the barrier. Binding energies are less sure in proportion. The denser mesh moved 7 of them by 0.03 eV on average (9% of their size, and 0.06 eV at most), and the larger cells moved 10 by 0.04 eV (10%, and 0.14 eV at most).", "doubts": ["Some of these results are doubtful; see the notes after them."], "host": {"name": "CsCl-type RuSi", "structure": "CsCl type", "space_group": "Pm-3m (221)", "r²SCAN lattice constants, Å": [2.914, 2.914, 2.914], "r²SCAN bulk modulus, GPa": 279, "supercell": "108 sites, at least 12.36 Å from their images", "formation energy, eV per atom": {"r²SCAN": -0.65, "PBEsol": -0.71, "RPBE": -0.6, "optB86b-vdW": -0.59}, "r²SCAN mean Bader charges, e": {"Ru": -0.78, "Si": 0.78}, "r²SCAN chemical potentials, in eV from the pure elements'": {"Si-rich": {"Ru": -1.3, "Si": 0.0}}}, "values": {"migration barrier, eV": {"r²SCAN": 3.2, "PBEsol": 3.27, "RPBE": 2.81, "optB86b-vdW": 2.9}, "vacancy's formation energy, eV": {"against pure Ru": {"r²SCAN": 1.98, "PBEsol": 2.03, "RPBE": 1.86, "optB86b-vdW": 1.89}, "Ru-rich (where Si vacancies cost nothing)": {"PBEsol": 1.52, "RPBE": 1.13, "optB86b-vdW": 1.31}, "Si-rich": {"r²SCAN": 0.68, "PBEsol": 0.6, "RPBE": 0.66, "optB86b-vdW": 0.71}}, "activation energy with equilibrium vacancies, eV": {"Ru-rich (where Si vacancies cost nothing)": {"r²SCAN": 3.85, "PBEsol": 4.54, "RPBE": 3.7, "optB86b-vdW": 3.96}, "Si-rich": {"r²SCAN": 3.58, "PBEsol": 3.62, "RPBE": 3.23, "optB86b-vdW": 3.36}}, "binding energy of the lowest pair, eV": {"r²SCAN": 0.3, "PBEsol": 0.25, "RPBE": 0.24, "optB86b-vdW": 0.25}, "activation energy at a fixed concentration of vacancies, eV": {"r²SCAN": 2.9, "PBEsol": 3.02, "RPBE": 2.57, "optB86b-vdW": 2.65}, "r²SCAN binding energy of a pair 5.05 Å apart, eV": 0.3, "the path's highest hop that moves the guest": {"in which": "an atom of Si moves 2.75 Å, the guest moves 2.32 Å and an atom of Si moves 1.73 Å", "its top over the lowest pair, eV": {"r²SCAN": 2.85, "PBEsol": 3.02, "RPBE": 2.65, "optB86b-vdW": 2.72}}, "directions": "That barrier is for travel in all three dimensions."}, "rates": {"about": "Each is log₁₀ of a rate in s⁻¹, as ν exp(−E/kT) with that functional's energy. ν is 4 THz, the frequency in a sine-shaped well of the limiting hop's r²SCAN height, length and mass. That leaves out the entropy and the number of equivalent hops, which can add two or more decades, and an error of 0.1 eV is 0.75 decades at 400 °C.", "one pair's passages over the highest saddle": {"100 °C": {"r²SCAN": -30.6, "PBEsol": -31.5, "RPBE": -25.3, "optB86b-vdW": -26.6}, "400 °C": {"r²SCAN": -11.3, "PBEsol": -11.9, "RPBE": -8.4, "optB86b-vdW": -9.1}, "800 °C": {"r²SCAN": -2.4, "PBEsol": -2.7, "RPBE": -0.6, "optB86b-vdW": -1.0}}}, "the lowest form, in r²SCAN": {"form": "The guest is on a site of Ru, 0.22 Å from its centre. Empty site: Ru (4.8 Å from the guest).", "guest's nearest atoms' distances, Å": {"Si": [2.54, 2.54, 2.54, 2.66, 2.66, 2.66, 2.75, 2.79], "Ru": [2.75, 2.75, 2.75, 3.03, 3.03, 3.04]}, "guest's Bader charge, e": 0.35, "guest's Bader volume, Å³": 11.7, "guest's moment, μB": 0.0, "relaxation volume, Å³": -1.1, "atoms around the guest (x y z from it, Å)": "Si 1.65 1.37 1.37; Si -1.37 -1.65 1.37; Si -1.37 1.37 -1.64; Si 1.62 1.35 -1.62; Si -1.35 -1.62 -1.62; Si 1.62 -1.62 1.35; Ru 0.13 2.74 -0.13; Ru -2.74 -0.13 -0.13; Si 1.59 -1.59 -1.59; Ru 0.14 -0.14 2.74; Si -1.61 1.61 1.60; Ru 0.13 -3.03 -0.13; Ru 3.03 -0.13 -0.13; Ru 0.13 -0.13 -3.04"}, "the highest saddle, in r²SCAN": {"on a hop in which": "an atom of Ru moves 2.86 Å", "guest's nearest atoms' distances, Å": {"Ru": [2.52, 2.58, 2.58, 2.69, 2.69, 2.71, 2.93], "Si": [2.59, 2.68, 2.69, 2.95, 3.13, 3.18, 3.19]}, "guest's Bader charge, e": 0.58, "guest's Bader volume, Å³": 11.3, "guest's moment, μB": 0.0, "relaxation volume, Å³": 7.4, "atoms around the guest (x y z from it, Å)": "Ru -1.27 -1.76 1.28; Ru 1.79 1.25 1.37; Ru -1.36 1.25 -1.80; Si 0.81 2.33 -0.79; Si -2.67 -0.20 -0.20; Si 0.20 -0.20 2.67; Ru -1.23 -1.71 -1.67; Ru 1.68 -1.71 1.23; Ru -0.76 2.49 0.75; Ru 1.73 -1.62 -1.73; Si 2.00 0.85 -2.00; Si 0.23 -3.12 -0.23; Si 0.11 -0.29 -3.17; Si 3.17 -0.29 -0.11"}, "path": {"about": "Energies here are r²SCAN's with the quicker settings, over form A, which is the lowest with the final ones. These hops can be repeated without end, and each round advances the guest by 2.06 Å along [1 1 0] on average.", "forms": {"A": {"energy, eV": 0.0, "form": "The guest is on a site of Ru, 0.22 Å from its centre. Empty site: Ru (4.8 Å from the guest)."}, "B": {"energy, eV": 0.34, "form": "The guest is on a site of Si, 0.15 Å from its centre. Empty or shared site: Ru (2.4 Å from the guest). An atom of Si (4.6 Å from the guest) stands on a site of Ru."}, "C": {"energy, eV": 0.33, "form": "The guest is on a site of Si, 0.07 Å from its centre. Empty or shared sites: Ru (2.5 Å from the guest), Si (3.0 Å from the guest), Ru (4.9 Å from the guest). An atom of Si (2.5 Å from the guest) lies off the sites, 2.27 Å from an atom of Si. An atom of Si (3.8 Å from the guest) lies off the sites, 2.27 Å from an atom of Si."}, "D": {"energy, eV": 0.54, "form": "The guest is on a site of Si, 0.03 Å from its centre. Empty or shared site: Ru (4.9 Å from the guest). An atom of Si (2.6 Å from the guest) stands on a site of Ru."}, "E": {"energy, eV": 0.36, "form": "The guest is on a site of Si, 0.25 Å from its centre. Empty or shared site: Ru (2.3 Å from the guest). An atom of Si (2.7 Å from the guest) stands on a site of Ru."}, "F": {"energy, eV": 0.04, "form": "The guest is on a site of Ru, 0.01 Å from its centre. Empty site: Ru (4.1 Å from the guest)."}}, "hops": [{"from": "A", "to": "B", "in which": "an atom of Si moves 2.75 Å, the guest moves 2.32 Å and an atom of Si moves 1.73 Å", "top, eV": 2.83}, {"from": "B", "to": "C", "top, eV": 0.42}, {"from": "C", "to": "D", "in which": "an atom of Si moves 1.15 Å", "top, eV": 0.57}, {"from": "D", "to": "E", "in which": "an atom of Ru moves 2.86 Å", "top, eV": 3.09}, {"from": "E", "to": "F", "in which": "an atom of Si moves 2.46 Å and the guest moves 2.27 Å", "top, eV": 0.87}, {"from": "F", "to": "E", "in which": "an atom of Si moves 2.46 Å and the guest moves 2.27 Å", "top, eV": 0.87}, {"from": "E", "to": "E", "in which": "an atom of Si moves 2.49 Å and an atom of Si moves 2.49 Å", "top, eV": 0.92}, {"from": "E", "to": "D", "in which": "an atom of Ru moves 2.86 Å", "top, eV": 3.09}, {"from": "D", "to": "C", "in which": "an atom of Si moves 1.15 Å", "top, eV": 0.57}, {"from": "C", "to": "B", "top, eV": 0.42}, {"from": "B", "to": "A", "in which": "an atom of Si moves 2.75 Å, the guest moves 2.32 Å and an atom of Si moves 1.73 Å", "top, eV": 2.83}]}, "notes_on_the_results": {"doubts": ["In r²SCAN the guest and a vacancy on the Ru sites still attract by 0.30 eV when 5.05 Å apart. If that comes from the cell's size, that site's solution, binding and activation energies are off by up to as much.", "A host atom's hop limits the path, and atoms can take wrong sites well under its top. Cycles with two host atoms on wrong sites weren't tried, so the barrier is an upper bound."]}, "run_times": ["r²SCAN relaxation of the perfect supercell, in our DFT code (108 atoms): 90 s on 16 vCPUs (Intel Xeon).", "r²SCAN single points at the full cutoff, on the fine mesh with a search for lower electronic states, and on the coarse mesh, in our DFT code, 9 runs (107 to 108 atoms): 37 to 54 s each on one H100.", "single points in PBEsol, RPBE, optB86b-vdW, in our DFT code, 4 runs (107 to 108 atoms): 10 to 27 s each on one H100.", "relaxations of a reference crystal or molecule in each functional, in our DFT code, 8 runs (2 to 8 atoms): 6 to 183 s each on 8 vCPUs (AMD EPYC).", "a search for forms and paths with the learned potential PET-OMat-S 1.0, which only proposes structures (107 atoms): 624 s on 8 vCPUs (AMD EPYC).", "a stretch of the search for the lowest path, which is many r²SCAN relaxations and elastic bands, in our DFT code, 2 runs (107 atoms): 212 to 409 s each on one H100.", "a search for forms and paths with the learned potential PET-MAD-S 1.6, which only proposes structures (107 atoms): 2,593 s on 8 vCPUs (Intel Xeon).", "a search for single sites' forms with the learned potential PET-OMat-S 1.0, which only proposes structures, 2 runs (107 to 108 atoms): 39 to 286 s each on 4 vCPUs (Intel Xeon).", "r²SCAN relaxations of one site, in our DFT code, 2 runs (107 to 108 atoms): 37 to 67 s each on 8 vCPUs (AMD EPYC, AMD EPYC 9755)."]}